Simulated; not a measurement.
{"formula": "LiTlY2S4", "space_group": "Cmcm", "property": "orbital make-up of the electronic states", "method": {"name": "r²SCAN, with Löwdin's projections of the states", "program": "our DFT code", "known_error": "In our tests on 61 crystals, our DFT code and VASP agreed within 0.05 eV on a centre and 1 point on a share nine times in ten, but another choice of orbitals often changes a share by 10 to 60% of itself, and typically moves a centre by 0.1 eV, or by 0.3 for an early metal's d and 0.7 for a metal's p."}, "notes": ["Our DFT code projects the states on free atoms' orbitals, made orthogonal by Löwdin's method, and our own script averages over energy, so counts and shares are approximate.", "A shell's centre is the mean energy of the middle 80% of its filled states, over all its element's atoms, and its marks are the means around their 10% and 90% points. Its count includes its share of the bonds, so a formally empty shell has one too.", "Energies are from the valence-band top, and states are counted down to −17 eV. A shell may have gaps between its marks, so its centre is a mean and needn't be a level. Weight in a distant band can pull a mark far out, and the centre too.", "The shares of the highest filled and the lowest empty state are means over any states that are degenerate with them. Those within 0.3 eV can differ, since a flatter band nearby can outweigh that state.", "The rest of the states lies in shells that aren't named, such as most elements' outer s, or in no orbital, as between the atoms. Most metals' empty p shells aren't projected on, so their neighbours' counts and shares take in part of that weight.", "The d shell of Y is wide enough to take in part of the neighbours' states, so its weight in the filled states can be too high.", "These states are calculated without spin–orbit coupling, which would split Tl 6p.", "The remaining notes are on the crystal's structure and ground state.", "The gap in r²SCAN is typically 20 to 30% too narrow, by our tests."], "structure": {"cell": {"a": 4.011, "b": 13.414, "c": 14.012}, "sites": [["Li", "4c", 0, 0.1736, 0.25], ["Tl", "4c", 0, 0.8994, 0.25], ["Y", "8f", 0, 0.3655, 0.5606], ["S", "4a", 0, 0, 0], ["S", "4c", 0, 0.5777, 0.25], ["S", "8f", 0, 0.2624, 0.1061]], "relaxed_in": "r²SCAN", "starting_structure": "a calculated one from the Alexandria database"}, "values": {"filled_shells": {"Tl 6s": {"electrons_per_atom": 1.9, "centre_eV": -3.81, "lower_mark_eV": -5.1, "upper_mark_eV": -0.7}, "Tl 6p": {"electrons_per_atom": 0.8, "centre_eV": null, "lower_mark_eV": null, "upper_mark_eV": -1.4}, "Y 4d": {"electrons_per_atom": 1.7, "centre_eV": null, "lower_mark_eV": null, "upper_mark_eV": -1.3}, "S 3p": {"electrons_per_atom": 4.9, "centre_eV": -2.07, "lower_mark_eV": -3.4, "upper_mark_eV": -0.9}}, "shares_within_0.3_eV_of_the_valence_band_top_percent": {"S 3p": 73, "Tl 6s": 18, "Y 4d": 5, "Tl 6p": 1, "the rest": 4}, "shares_within_0.3_eV_of_the_conduction_band_bottom_percent": {"Y 4d": 78, "S 3p": 11, "Tl 6p": 3, "the rest": 8}, "shares_of_the_highest_filled_state_percent": {"S 3p": 75, "Tl 6s": 18, "Y 4d": 4, "the rest": 3}, "shares_of_the_lowest_empty_state_percent": {"Y 4d": 78, "Tl 6p": 7, "S 3p": 7, "the rest": 8}}, "ground_state": {"method": "r²SCAN", "program": "our DFT code", "energy_above_hull_meV_per_atom": 26, "magnetic_order": "none"}, "notes_on_the_results": {"notes": ["Part of Tl 6p lies far down, among the s bands, which pull its lower mark down to −11.8 eV, and can pull its centre too, which comes out at −4.02 eV, so neither is given as a value.", "Part of Y 4d lies far down, among the s bands, which pull its lower mark down to −11.7 eV, and can pull its centre too, which comes out at −3.42 eV, so neither is given as a value."]}, "run_times": {"this_property": ["Our DFT code, r²SCAN single point with density of states (16 atoms, 147 k-points, 900-point k-mesh for the density of states): 53 s on 16 vCPUs (Intel Xeon)."]}}